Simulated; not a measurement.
{"formula": "CoSb3", "space_group": "Im-3", "property": "the elastic constants, and the bulk, shear and Young's moduli", "method": {"name": "small strains, starting from the crystal as relaxed in optB86b-vdW", "program": "VASP 6.6.1", "run_in": "optB86b-vdW", "as_run": ["VASP strained the relaxed crystal, in optB86b-vdW."], "in_general": "The cell is strained slightly along each independent direction, its atoms are relaxed, and the elastic constants are read from the stresses, in the ground state's own method and magnetic order. The moduli are Hill's means for a dense polycrystal at 0 K. They say how a perfect crystal gives at first, and nothing of when it yields or breaks. Our DFT code, VASP or ABINIT gives the forces and stresses, and our own scripts fit the constants to them. Outside our DFT code they also relax the atoms, and they correct VASP's stress for its cutoff."}, "notes": ["VASP strained the relaxed crystal, in optB86b-vdW."], "structure": {"cell": {"a": 9.063}, "sites": [["Co", "8c", 0.25, 0.25, 0.25], ["Sb", "24g", 0, 0.1592, 0.3333]], "relaxed_in": "optB86b-vdW", "starting_structure": "a measured one from the Crystallography Open Database"}, "values": {"bulk_modulus_in_GPa": 89, "shear_modulus_in_GPa": 60, "Young's_modulus_in_GPa": 147}, "notes_on_the_results": {"notes": ["Elastic constants in GPa (atoms relaxed under strains of about 1%): C₁₁ = 191, C₁₂ = 38.0, C₄₄ = 50.8.", "A polycrystal, by Hill's mean: bulk modulus 89.0 GPa, shear modulus 59.9 GPa, Young's modulus 147 GPa, Poisson's ratio 0.23."]}, "run_times": {"this_calculation": ["The learned potential PET-OMat, finite-difference Hessian to precondition DFT's relaxation, 2 runs (16 atoms): 8 s each on 4 vCPUs (Intel Xeon).", "VASP, optB86b-vdW relaxation in a fixed cell for the elastic constants, 2 runs (16 atoms, 8×8×8 k-mesh): 44 min (3 steps) and 2.1 h (7 steps) on 32 vCPUs (AMD EPYC).", "Together these used 92 vCPU-hours."]}}